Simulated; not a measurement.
{"formula": "YGa2Al", "space_group": "Cmcm", "property": "orbital make-up of the electronic states", "method": {"name": "r²SCAN, with Löwdin's projections of the states", "program": "our DFT code", "known_error": "In our tests on 61 crystals, our DFT code and VASP agreed within 0.05 eV on a centre and 1 point on a share nine times in ten, but another choice of orbitals often changes a share by 10 to 60% of itself, and typically moves a centre by 0.1 eV, or by 0.3 for an early metal's d and 0.7 for a metal's p."}, "notes": ["Our DFT code projects the states on free atoms' orbitals, made orthogonal by Löwdin's method, and our own script averages over energy, so counts and shares are approximate.", "A shell's centre is the mean energy of the middle 80% of its filled states, over all its element's atoms, and its marks are the means around their 10% and 90% points. Its count includes its share of the bonds, so a formally empty shell has one too.", "Energies are from the Fermi level, and states are counted down to −17 eV. A shell may have gaps between its marks, so its centre is a mean and needn't be a level. Weight in a distant band can pull a mark far out, and the centre too.", "Densities of states are of both spins, and are converged to about 5%, except beside narrow peaks and in dips. Those at the Fermi level are averaged over about 0.1 eV, so beside a steep edge they take in its tail.", "The rest of the states lies in shells that aren't named, such as most elements' outer s, or in no orbital, as between the atoms. Most metals' empty p shells aren't projected on, so their neighbours' counts and shares take in part of that weight.", "The d shell of Y is wide enough to take in part of the neighbours' states, so its weight in the filled states and at the Fermi level can be too high."], "structure": {"cell": {"a": 4.215, "b": 10.968, "c": 6.675}, "sites": [["Y", "4c", 0, 0.0742, 0.25], ["Ga", "8f", 0, 0.3837, 0.0597], ["Al", "4c", 0, 0.7898, 0.25]], "relaxed_in": "r²SCAN", "starting_structure": "a calculated one from the Alexandria database"}, "values": {"filled_shells": {"Y 4d": {"electrons_per_atom": 2.2, "centre_eV": -2.51, "lower_mark_eV": -7.1, "upper_mark_eV": -0.4}, "Ga 4s": {"electrons_per_atom": 1.0, "centre_eV": -6.92, "lower_mark_eV": -9.9, "upper_mark_eV": -2.2}, "Ga 4p": {"electrons_per_atom": 2.2, "centre_eV": -3.54, "lower_mark_eV": -7.9, "upper_mark_eV": -0.9}, "Al 3p": {"electrons_per_atom": 2.0, "centre_eV": -4.03, "lower_mark_eV": -8.8, "upper_mark_eV": -1.4}}, "states_at_the_fermi_level_per_eV_per_atom": 0.22, "mean_states_per_eV_per_atom_in_ranges_from_the_fermi_level": {"−1.5 to 0 eV": 0.36, "−0.3 to 0 eV": 0.26, "0 to 0.3 eV": 0.24, "0 to 1.5 eV": 0.47}, "shares_at_the_fermi_level_percent": {"Y 4d": 44, "Ga 4p": 28, "Al 3p": 10, "Ga 4s": 7, "the rest": 11}, "states_at_the_fermi_level_per_eV_per_atom_of_its_element": {"Y 4d": 0.39, "Ga 4s": 0.031, "Ga 4p": 0.12, "Al 3p": 0.086}}, "ground_state": {"method": "r²SCAN", "program": "our DFT code", "energy_above_hull_meV_per_atom": 77, "magnetic_order": "none"}, "notes_on_the_results": {"notes": ["Within 1.5 eV of the Fermi level the density of states, per eV and atom and averaged over about 0.1 eV, is highest (0.63) at +1.05 eV. Within 1.5 eV of the Fermi level it is lowest (0.21) at +0.05 eV."]}, "run_times": {"this_property": ["Our DFT code, r²SCAN single point with density of states (8 atoms, 486 k-points, 2,890-point k-mesh for the density of states): 11 s on 16 vCPUs (AMD EPYC)."]}}